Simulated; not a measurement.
{"material": "amorphous SiO₂/largely crystalline HfO₂ with an oxide layer of 50% Ge and 50% Li, at 3.6×10¹⁴ cations/cm²", "family": "thinner and thicker dipole layers between amorphous silica and largely crystalline hafnia", "design": {"dopant": "Li", "codopant": "Ge", "share": 50, "cations": 4}, "added_cations_1e14_per_cm2": {"Ge": 1.81, "Li": 1.81}, "method": "Learned potentials made this structure. NEP89 quenched the two films, and PET-MAD relaxed them, and then, with every mass set to 25 u, melted the middle of the stack at 5000 K, held it at 3200 K for 4.5 ps, cooled it to 1400 K in 9 ps and then to 100 K, and relaxed it. r²SCAN at 500 eV (PAW, Γ point, dipole correction) then relaxed it for up to 12 steps, towards 0.12 eV/Å. Atoms tagged 0 stayed where the potentials put them, and those tagged 2 moved as one body. The undoped stacks' and crystalline oxides' values were calculated beforehand in the DFT code, with the same PAW files. A threshold shift is the vacuum step of a blank, which is the same stack with a layer of HfO₂, less this stack's. The blank's layer has as many cations as this one. What HSE06 adds to the blank is taken from a blank with eight. No cell was tested for whether bonds still join the silica to the hafnia.", "check_against_measurements": "At this dose the method failed its check. With La, Al and Y, mean shifts from the blank were 0.165 V off, where predicting no shift gives 0.166, though the three came out in the measured order. From the stack with no layer, which wasn't the check's zero, they were 0.05 V off. The measured values were interpolated or scaled from other doses, and the other elements and quantities are unchecked at this one. No measured shift was compared for Ge. No measured shift was compared for Li.", "limits": "There is no silicon channel, gate metal or fixed charge, and the layer was put at the interface by hand. The potentials have no explicit long-range electrostatics. PET-MAD's energies favour large dipoles more than r²SCAN's do, so it probably exaggerates differences between layers. The slab's free faces can set its gap. The melt's height is fixed by an assumed volume for each oxide, which the added thickness mostly repeats.", "note": "This is one small glass. Its step scatters from glass to glass by 0.6 to 1.2 V, depending on the layer, so only the mean of many is a prediction. A state's shares are as the DFT code divides it among the atoms, and another division would give other shares.", "zero_of_the_shifts": "The blank only adds HfO₂ to HfO₂, which should shift nothing, yet its vacuum step lies 0.21 ± 0.05 V from that of the stack with no layer, for an unknown cause. So the zero of these shifts is unsure by about that much, and those from the blank were mostly more negative than the measured ones.", "threshold_shift_of_all_cells_V": {"mean": -0.476, "standard_error": 0.076, "cells": 126, "mean_from_the_stack_with_no_layer": -0.257}, "r2SCAN": {"vacuum_step_hafnia_less_silica_eV": -1.271, "slab_gap_eV": 4.243, "highest_filled_state_shares": {"O": 0.96, "Si": 0.0, "Hf": 0.04, "Ge": 0.0, "Li": 0.0}, "lowest_empty_state_shares": {"O": 0.41, "Si": 0.0, "Hf": 0.58, "Ge": 0.01, "Li": 0.0}, "threshold_shift_V": -0.239, "largest_force_left_eV_per_angstrom": 0.043, "dopants": {"Ge": {"effective_coordination_number": 3.96, "oxygen_bond_angstrom": 1.752, "share_of_its_oxygens_on_Si": 0.25, "share_of_its_oxygens_on_Hf": 0.75}, "Li": {"effective_coordination_number": 3.55, "oxygen_bond_angstrom": 2.026, "share_of_its_oxygens_on_Si": 0.38, "share_of_its_oxygens_on_Hf": 0.88}}, "Si_O_Si_bridges": 42, "oxygens_on_one_Si": 12, "O_O_bonds": 0}, "structure_from_the_learned_potentials": {"cell_angstrom": [10.5, 10.5, 27.0], "elements": "O O O O O O Si O Si Si Si O O O O O Si Si Si O O O O O O Si Si Si O O O Si O O O O Si O O O O Si O O O O Si Si O O Si Si O O Si O O O O O Si Si Si Si O O O Si O O O Si O O Hf O O Hf O Hf O O O Hf O Hf O O O O Hf O Hf Hf Hf Hf O O O O O O Hf O O O Hf O Hf O O O O Hf O O Hf Hf O O O Hf O O Hf O Hf O O O Hf Hf O O O Hf Hf O O O O Hf O O Ge O O O Li Ge O O Li", "tags": "101110011011010001010010011000100001011110010000100011110011111001010101211122122221221112212111211211222111121122221212211221122111221221112221111111111", "positions_angstrom": [[9.536, 1.327, 11.584], [5.072, 6.774, 6.318], [5.312, 6.62, 9.876], [8.586, 3.883, 11.658], [2.797, 8.479, 10.86], [7.881, 7.636, 5.98], [1.552, 8.604, 6.323], [7.561, 8.04, 10.572], [4.248, 5.469, 9.588], [4.148, 9.952, 6.155], [10.334, 9.37, 13.962], [4.142, 5.474, 12.715], [2.979, 3.093, 6.225], [4.099, 10.24, 12.566], [3.766, 5.393, 8.047], [9.77, 1.144, 8.412], [4.413, 2.364, 6.456], [6.94, 9.547, 10.791], [8.202, 1.289, 8.816], [7.959, 2.753, 9.506], [1.189, 4.68, 7.807], [5.832, 3.13, 6.148], [1.602, 0.833, 12.138], [2.469, 7.542, 7.187], [9.342, 5.638, 5.259], [1.98, 7.057, 10.802], [3.913, 9.667, 11.027], [9.357, 4.074, 5.706], [6.7, 7.83, 8.172], [0.802, 9.751, 7.186], [2.922, 5.838, 10.376], [0.252, 5.694, 8.668], [4.373, 0.968, 5.608], [9.897, 6.681, 7.667], [2.63, 5.498, 5.724], [7.572, 5.509, 9.666], [3.447, 0.871, 8.609], [1.134, 8.858, 14.766], [0.523, 10.154, 9.954], [7.718, 2.293, 13.57], [0.801, 6.866, 9.71], [7.42, 2.819, 6.428], [1.883, 1.278, 8.426], [4.71, 4.122, 10.385], [0.444, 3.66, 5.618], [4.423, 2.023, 8.045], [1.805, 4.212, 6.35], [0.62, 0.262, 8.426], [7.038, 10.137, 12.286], [3.784, 10.035, 7.748], [9.432, 7.019, 6.127], [6.34, 7.835, 6.594], [5.362, 9.254, 10.482], [9.946, 4.633, 9.573], [6.855, 6.974, 9.565], [1.604, 6.547, 12.321], [8.34, 2.939, 5.02], [7.462, 1.465, 7.361], [2.69, 3.322, 12.06], [3.593, 0.531, 10.182], [4.15, 4.022, 11.92], [8.471, 4.193, 10.056], [2.724, 6.066, 13.426], [3.541, 6.37, 6.773], [8.438, 3.956, 7.104], [7.574, 0.078, 9.68], [2.795, 9.296, 5.45], [8.954, 2.551, 12.54], [5.598, 9.187, 6.03], [9.058, 8.49, 14.417], [0.24, 7.899, 5.584], [0.266, 0.2, 11.484], [7.651, 3.043, 19.962], [3.531, 9.768, 16.306], [3.119, 4.892, 16.462], [4.669, 4.424, 15.248], [7.65, 10.044, 19.962], [3.812, 1.289, 20.459], [10.283, 3.028, 13.432], [1.147, 6.538, 21.554], [7.694, 1.291, 21.919], [10.179, 6.54, 20.16], [10.178, 3.04, 20.162], [5.866, 3.246, 18.172], [2.441, 4.789, 21.93], [1.147, 3.038, 21.555], [1.536, 0.896, 17.558], [5.787, 8.072, 13.857], [9.424, 10.173, 16.579], [7.694, 4.79, 21.917], [6.401, 3.038, 21.549], [4.685, 1.308, 14.689], [9.064, 4.789, 20.446], [0.499, 2.842, 17.98], [6.133, 3.037, 14.612], [8.237, 8.652, 16.168], [0.001, 1.289, 21.975], [6.559, 2.46, 16.456], [1.607, 6.198, 16.7], [5.255, 1.288, 21.98], [4.45, 1.621, 18.138], [10.073, 0.475, 14.241], [1.147, 10.038, 21.555], [10.5, 4.79, 21.976], [2.401, 6.542, 19.973], [7.323, 4.639, 17.811], [3.2, 1.582, 13.05], [7.077, 4.976, 14.902], [5.888, 9.988, 13.897], [10.177, 10.038, 20.163], [9.238, 6.464, 16.44], [9.589, 1.388, 18.449], [4.925, 10.038, 20.167], [6.401, 6.537, 21.548], [2.442, 1.292, 21.931], [5.254, 8.287, 21.98], [5.335, 6.511, 14.941], [9.064, 1.289, 20.447], [6.903, 9.976, 15.578], [2.399, 3.043, 19.972], [7.652, 6.542, 19.962], [2.503, 8.122, 16.026], [3.34, 7.305, 14.226], [2.442, 8.291, 21.928], [3.814, 8.288, 20.457], [9.304, 8.277, 18.323], [0.111, 6.642, 17.922], [5.254, 4.788, 21.98], [7.693, 8.29, 21.916], [10.42, 9.345, 12.327], [3.305, 1.187, 16.578], [0.134, 10.043, 18.062], [10.5, 8.287, 21.977], [4.925, 3.038, 20.167], [6.757, 7.115, 16.325], [6.401, 10.037, 21.549], [9.065, 8.288, 20.446], [10.273, 4.702, 18.37], [2.241, 3.203, 16.986], [4.108, 6.801, 16.494], [4.926, 6.538, 20.165], [3.812, 4.788, 20.458], [2.399, 10.045, 19.972], [4.346, 4.524, 18.169], [7.716, 5.592, 16.45], [5.014, 2.919, 12.749], [2.072, 1.741, 14.749], [1.32, 8.434, 17.711], [1.115, 4.19, 12.866], [0.305, 1.953, 14.746], [2.125, 4.945, 14.392], [10.095, 2.628, 16.174], [8.435, 1.36, 16.606]]}, "structure_after_r2SCAN": {"cell_angstrom": [10.5, 10.5, 27.0], "elements": "O O O O O O Si O Si Si Si O O O O O Si Si Si O O O O O O Si Si Si O O O Si O O O O Si O O O O Si O O O O Si Si O O Si Si O O Si O O O O O Si Si Si Si O O O Si O O O Si O O Hf O O Hf O Hf O O O Hf O Hf O O O O Hf O Hf Hf Hf Hf O O O O O O Hf O O O Hf O Hf O O O O Hf O O Hf Hf O O O Hf O O Hf O Hf O O O Hf Hf O O O Hf Hf O O O O Hf O O Ge O O O Li Ge O O Li", "tags": "101110011011010001010010011000100001011110010000100011110011111001010101211122122221221112212111211211222111121122221212211221122111221221112221111111111", "positions_angstrom": [[9.52, 1.232, 11.508], [5.072, 6.774, 6.318], [5.327, 6.584, 9.882], [8.611, 3.821, 11.641], [2.82, 8.438, 10.786], [7.881, 7.636, 5.98], [1.552, 8.604, 6.323], [7.578, 8.011, 10.555], [4.258, 5.441, 9.581], [4.148, 9.952, 6.155], [10.312, 9.198, 13.861], [4.153, 5.355, 12.653], [2.979, 3.093, 6.225], [4.108, 10.12, 12.519], [3.766, 5.393, 8.047], [9.77, 1.144, 8.412], [4.413, 2.364, 6.456], [6.952, 9.516, 10.751], [8.202, 1.289, 8.816], [7.95, 2.751, 9.491], [1.189, 4.68, 7.807], [5.832, 3.13, 6.148], [1.58, 0.724, 12.088], [2.469, 7.542, 7.187], [9.342, 5.638, 5.259], [1.988, 7.029, 10.772], [3.937, 9.611, 10.967], [9.357, 4.074, 5.706], [6.7, 7.83, 8.172], [0.802, 9.751, 7.186], [2.927, 5.806, 10.355], [0.252, 5.694, 8.668], [4.373, 0.968, 5.608], [9.897, 6.681, 7.667], [2.63, 5.498, 5.724], [7.578, 5.483, 9.654], [3.447, 0.871, 8.609], [1.118, 8.682, 14.651], [0.526, 10.088, 9.906], [7.722, 2.169, 13.494], [0.812, 6.863, 9.684], [7.42, 2.819, 6.428], [1.883, 1.278, 8.426], [4.707, 4.064, 10.326], [0.444, 3.66, 5.618], [4.423, 2.023, 8.045], [1.805, 4.212, 6.35], [0.62, 0.262, 8.426], [7.028, 10.071, 12.258], [3.784, 10.035, 7.748], [9.432, 7.019, 6.127], [6.34, 7.835, 6.594], [5.383, 9.233, 10.394], [9.958, 4.627, 9.578], [6.864, 6.951, 9.554], [1.605, 6.502, 12.276], [8.34, 2.939, 5.02], [7.462, 1.465, 7.361], [2.689, 3.213, 11.981], [3.606, 0.513, 10.181], [4.153, 3.903, 11.855], [8.485, 4.178, 10.053], [2.733, 5.968, 13.342], [3.541, 6.37, 6.773], [8.438, 3.956, 7.104], [7.584, 0.06, 9.657], [2.795, 9.296, 5.45], [8.956, 2.453, 12.478], [5.598, 9.187, 6.03], [9.034, 8.317, 14.304], [0.24, 7.899, 5.584], [0.245, 0.099, 11.438], [7.547, 2.84, 19.821], [3.517, 9.593, 16.197], [3.11, 4.718, 16.362], [4.66, 4.261, 15.148], [7.547, 9.841, 19.821], [3.708, 1.086, 20.318], [10.295, 2.891, 13.363], [1.043, 6.335, 21.413], [7.591, 1.088, 21.778], [10.075, 6.337, 20.019], [10.074, 2.837, 20.021], [5.85, 3.052, 18.073], [2.338, 4.586, 21.789], [1.044, 2.835, 21.414], [1.519, 0.714, 17.45], [5.804, 7.952, 13.787], [9.477, 9.963, 16.428], [7.59, 4.587, 21.776], [6.298, 2.834, 21.408], [4.66, 1.172, 14.614], [8.961, 4.586, 20.305], [0.479, 2.639, 17.867], [6.121, 2.895, 14.526], [8.239, 8.476, 16.071], [-0.103, 1.085, 21.834], [6.536, 2.287, 16.356], [1.61, 6.024, 16.61], [5.151, 1.084, 21.839], [4.43, 1.43, 18.014], [10.052, 0.31, 14.122], [1.044, 9.834, 21.414], [10.396, 4.586, 21.835], [2.297, 6.339, 19.832], [7.315, 4.46, 17.695], [3.193, 1.457, 12.96], [7.069, 4.814, 14.78], [5.887, 9.862, 13.864], [10.073, 9.835, 20.022], [9.245, 6.257, 16.301], [9.542, 1.181, 18.318], [4.822, 9.835, 20.026], [6.297, 6.334, 21.407], [2.338, 1.089, 21.79], [5.15, 8.084, 21.839], [5.334, 6.366, 14.836], [8.961, 1.086, 20.306], [6.92, 9.841, 15.534], [2.296, 2.84, 19.83], [7.548, 6.339, 19.82], [2.479, 7.952, 15.926], [3.366, 7.202, 14.129], [2.338, 8.088, 21.787], [3.71, 8.085, 20.316], [9.255, 8.082, 18.179], [0.092, 6.442, 17.798], [5.15, 4.585, 21.838], [7.59, 8.087, 21.775], [10.41, 9.208, 12.224], [3.289, 1.013, 16.459], [0.121, 9.856, 17.956], [10.396, 8.084, 21.836], [4.822, 2.835, 20.026], [6.754, 6.935, 16.232], [6.298, 9.834, 21.408], [8.961, 8.085, 20.305], [10.278, 4.508, 18.25], [2.219, 3.033, 16.873], [4.098, 6.634, 16.378], [4.822, 6.334, 20.024], [3.708, 4.585, 20.317], [2.296, 9.841, 19.831], [4.323, 4.338, 18.059], [7.711, 5.413, 16.33], [5.019, 2.788, 12.66], [2.057, 1.58, 14.652], [1.303, 8.246, 17.613], [1.098, 4.079, 12.792], [0.292, 1.775, 14.646], [2.126, 4.843, 14.294], [10.072, 2.429, 16.072], [8.406, 1.126, 16.472]]}, "run_times": ["melt and quench of 2 cells with the learned potential PET-MAD, 64 runs (153 atoms): 1,897 to 5,195 s each on 4 vCPUs (AMD EPYC, Intel Xeon).", "r²SCAN relaxation, 127 runs (153 atoms): 91 to 842 s each on 16 vCPUs (AMD EPYC, Intel Xeon).", "HSE06 single point, 4 runs (153 atoms): 380 to 517 s each on 16 vCPUs (AMD EPYC)."]}